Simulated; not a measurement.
{"formula": "C8H12MgN2O8", "space_group": "P2_1/c", "property": "band gap", "method": {"name": "HSE06, without phonons or spin–orbit coupling, but for the values that name the coupling", "program": "dft"}, "notes": ["Coordinates of k are in the reciprocal axes of the conventional cell."], "structure": {"cell": {"a": 7.603, "b": 9.385, "c": 7.37, "beta": 108.71}, "sites": [["N", "4e", 0.3596, 0.079, 0.5377], ["H", "4e", 0.1446, 0.0865, 0.6534], ["H", "4e", 0.2223, 0.609, 0.9199], ["H", "4e", 0.2561, 0.2508, 0.6514], ["H", "4e", 0.3466, 0.5874, 0.549], ["H", "4e", 0.3374, 0.6137, 0.1705], ["H", "4e", 0.3569, 0.079, 0.039], ["Mg", "2a", 0, 0, 0], ["C", "4e", 0.0521, 0.1892, 0.3808], ["C", "4e", 0.2052, 0.155, 0.5691], ["C", "4e", 0.348, 0.5754, 0.0339], ["C", "4e", 0.4937, 0.1521, 0.5007], ["O", "4e", 0.0301, 0.6936, 0.6343], ["O", "4e", 0.0161, 0.094, 0.2553], ["O", "4e", 0.2896, 0.4995, 0.5748], ["O", "4e", 0.4948, 0.2146, 0.9954]], "relaxed_in": "r²SCAN+rVV10", "starting_structure": "a measured one from the Crystallography Open Database"}, "values": {"band_gap_eV": 5.71, "gap_type": "indirect, but nearly direct", "valence_top_at": "Γ", "conduction_bottom_at": "zone-boundary point k = (0.5, 0, 0)", "least_direct_gap_eV": 5.74, "least_direct_gap_at": "Γ", "band_gap_with_spin_orbit_eV": 5.71}, "ground_state": {"method": "r²SCAN+rVV10", "program": "dft", "energy_above_hull_meV_per_atom": 128, "band_gap_eV": 4.54, "magnetic_order": "none"}, "notes_on_the_results": {"notes": ["Spin–orbit coupling doesn't change the gap in r²SCAN on this structure, and so is taken not to change HSE06's."], "on_the_method": {"known_error": "In our tests on crystals other than halides to which it gave 4 to 6 eV, HSE06 missed 14 measured band gaps by 0.4 eV on average, nearly always too narrow, and 28 edges of absorption by as much, either way."}}, "run_times": {"this_property": ["HSE06 single point with band energies (62 atoms, 12 k-points, bands at 6 k-points): 30 s on 16 vCPUs (AMD EPYC).", "r²SCAN single point, 2 runs (62 atoms): 8 s (20 k-points) and 13 s (90 k-points) on 16 vCPUs (AMD EPYC).", "r²SCAN single point with band energies, 2 runs (62 atoms, 20 k-points): 12 s (bands at 20 k-points) and 22 s (bands at 71 k-points) on 16 vCPUs (AMD EPYC).", "r²SCAN+SOC single point with band energies (62 atoms, 20 k-points, with a search for the band edges over many further k-points): 34 s on 16 vCPUs (AMD EPYC).", "Together these used 32 vCPU-minutes.", "Of these, the runs added for a study of the band edges with spin–orbit coupling (methods run: r²SCAN, r²SCAN+SOC) used 24 vCPU-minutes.", "A calculation may also rest on runs that weren't added for it."]}}